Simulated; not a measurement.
{"formula": "KAg2Br3", "space_group": "Pmmn", "property": "Bader charges", "method": {"name": "r²SCAN+rVV10, with Bader's analysis of the density", "program": "our DFT code", "known_error": "In our tests on over 100 crystals, our DFT code's and VASP's mean charges of an element differed by 0.01 e in the median, and by about 0.3 e at most, in perchlorates, where our DFT code's match a calculation with all the electrons."}, "notes": ["A Bader charge is not an oxidation state: in a salt it's usually smaller, and in an alloy it also counts how the atoms share the space.", "Our own script averages the atoms' charges, and gives any maximum of the density on a bond between two like atoms of a non-metal or metalloid to those atoms.", "The remaining notes are on the crystal's structure and ground state.", "r²SCAN+rVV10 puts Cu's and Ag's filled d levels too high, so such a compound's gap is typically 1 to 2 eV too narrow, and can close."], "structure": {"origin_choice": 2, "cell": {"a": 6.058, "b": 12.872, "c": 4.313}, "sites": [["K", "2a", 0.25, 0.25, 0.241], ["Ag", "4e", 0.25, 0.5726, 0.2325], ["Br", "2b", 0.25, 0.75, 0.5475], ["Br", "4e", 0.25, 0.0606, 0.7592]], "relaxed_in": "r²SCAN+rVV10", "starting_structure": "a calculated one from the Alexandria database"}, "values": {"mean_charges_e": {"K": 0.84, "Ag": 0.5, "Br": -0.61}, "mean_basin_volumes_Å3": {"K": 21.2, "Ag": 22.1, "Br": 34.2}}, "ground_state": {"method": "r²SCAN+rVV10", "program": "our DFT code", "energy_above_hull_meV_per_atom": 33, "magnetic_order": "none"}, "run_times": {"this_property": ["Our DFT code, r²SCAN+rVV10 single point with Bader charges (12 atoms, 120 k-points): 39 s on 4 vCPUs (Intel Xeon)."]}}